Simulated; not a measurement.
{"formula": "Ba2NiTe2F2", "space_group": "P-4m2", "property": "plasma frequency and Fermi velocity", "method": {"name": "r²SCAN", "program": "The DFT code and BoltzTraP2 26.3.1", "known_error": "In our tests on 28 metals, its plasma frequencies missed the measured ones by 13% in the median and were mostly too high, most of all in the magnets Fe and FeSn, at 1.7 and 2.6 times the measured."}, "notes": ["BoltzTraP2 interpolated the bands from 2640 irreducible k-points. The sums over the Fermi surface are at 300 K, without spin–orbit coupling. The plasma frequency is Drude's, unscreened. All electrons are taken to have one mean free path λ, which isn't calculated. Correlations that make electrons heavier are left out.", "These are the figures of the magnetic order that is given, and can change much with that order."], "caution": "Some of these results are doubtful; see the notes after them.", "structure": {"cell": {"a": 4.48, "c": 8.71}, "sites": [["Ba", "2g", 0, 0.5, 0.3336], ["Ni", "1a", 0, 0, 0], ["Te", "2g", 0, 0.5, 0.8664], ["F", "1c", 0.5, 0.5, 0.5], ["F", "1d", 0, 0, 0.5]], "relaxed_in": "r²SCAN", "starting_structure": "a calculated one from the Open Quantum Materials Database"}, "values": {"plasma_frequency_eV": 2.23, "rms_fermi_velocity_1e5_m_per_s": 3.37, "resistivity_times_mean_free_path_1e-16_ohm_m2": 36.0, "lowest_plasma_frequency_eV": 0.17, "highest_plasma_frequency_eV": 2.73, "resistivity_times_mean_free_path_along_best_axis_1e-16_ohm_m2": 24.0, "resistivity_times_mean_free_path_along_worst_axis_1e-16_ohm_m2": null}, "ground_state": {"method": "r²SCAN", "program": "dft", "energy_above_hull_meV_per_atom": 65, "magnetic_order": "antiferromagnetic"}, "notes_on_the_results": {"notes": ["The plasma frequency is 2.73 eV in the ab plane and 0.17 along c, with a root mean square of 2.23. On their own k-mesh, these sums have 0.42 states per eV and atom at the Fermi level.", "The resistivity times λ is 24.0 × 10⁻¹⁶ Ω m² in the ab plane and 3800 along c, with a harmonic mean of 36.0. A product of over 999 isn't given as a value, since it is only rough, and the k-mesh's noise can make it far too low.", "A plasma frequency under 0.2 eV may be mostly the k-mesh's noise.", "The remaining notes are on the crystal's structure and ground state.", "Only some starts reach its moments, and DFT often gives such a metal moments that the real one lacks, so this one's may not be real."]}, "run_times": {"this_property": ["r²SCAN single point with band energies, 15 runs (14 atoms, 256 k-points, spin-polarised): from 20 s (bands at 32 k-points) to 3.0 min (bands at 396 k-points) on 16 vCPUs (AMD EPYC), summing to 29 min.", "BoltzTraP2, band interpolation and Boltzmann transport, 6 runs (14 atoms, 12 bands): from 3 s (32 irreducible k-points) to 56 s (2,640 irreducible k-points) on 4 vCPUs (AMD EPYC), summing to 77 s.", "Together these used 7.9 vCPU-hours."]}}